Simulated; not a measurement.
{"formula": "MoTeSe", "space_group": "P-3m1", "property": "Bader charges", "method": {"name": "r²SCAN+rVV10, with Bader's analysis of the density", "program": "our DFT code", "known_error": "In our tests on over 100 crystals, our DFT code's and VASP's mean charges of an element differed by 0.01 e in the median, and by about 0.3 e at most, in perchlorates, where our DFT code's match a calculation with all the electrons."}, "notes": ["A Bader charge is not an oxidation state: in a salt it's usually smaller, and in an alloy it also counts how the atoms share the space.", "Our own script averages the atoms' charges, and gives any maximum of the density on a bond between two like atoms of a non-metal or metalloid to those atoms.", "The values leave out spin–orbit coupling.", "The remaining notes are on the crystal's structure and ground state.", "Without spin–orbit coupling, a narrow gap in r²SCAN+rVV10 of a compound of Sb, Te, Hg or Tl can be too wide as well as too narrow."], "values": {"mean_charges_e": {"Mo": 0.87, "Te": -0.32, "Se": -0.55}, "mean_basin_volumes_Å3": {"Mo": 15.0, "Te": 29.0, "Se": 25.3}}, "structure": {"cell": {"a": 3.422, "c": 13.659}, "sites": [["Mo", "2d", "1/3", "2/3", 0.2341], ["Te", "2d", "1/3", "2/3", 0.6303], ["Se", "2d", "1/3", "2/3", 0.8834]], "relaxed_in": "r²SCAN+rVV10", "starting_structure": "a calculated one from the Materials Project"}, "ground_state": {"method": "r²SCAN+rVV10", "program": "our DFT code", "energy_above_hull_meV_per_atom": 29, "magnetic_order": "none"}, "run_times": {"this_property": ["Our DFT code, r²SCAN+rVV10 single point with Bader charges (6 atoms, 288 k-points): 21 s on 4 vCPUs (Intel Xeon)."]}}